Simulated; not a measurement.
{"formula": "YBiTe", "space_group": "I4/mmm", "property": "Bader charges", "method": {"name": "r²SCAN+rVV10, with Bader's analysis of the density", "program": "our DFT code", "known_error": "In our tests on over 100 crystals, our DFT code's and VASP's mean charges of an element differed by 0.01 e in the median, and by about 0.3 e at most, in perchlorates, where our DFT code's match a calculation with all the electrons."}, "notes": ["A Bader charge is not an oxidation state: in a salt it's usually smaller, and in an alloy it also counts how the atoms share the space.", "Our own script averages the atoms' charges, and gives any maximum of the density on a bond between two like atoms of a non-metal or metalloid to those atoms.", "Electrons between the atoms, as in an electride, count as an atom's unless the density has a maximum there.", "The values leave out spin–orbit coupling."], "caution": "The crystal's structure or ground state is in some doubt; see the notes after the results.", "structure": {"cell": {"a": 4.354, "c": 18.766}, "sites": [["Y", "4e", 0, 0, 0.1435], ["Bi", "4c", 0, 0.5, 0], ["Te", "4e", 0, 0, 0.312]], "relaxed_in": "r²SCAN+rVV10", "starting_structure": "a calculated one from the Alexandria database"}, "values": {"mean_charges_e": {"Y": 1.78, "Bi": -0.52, "Te": -1.26}, "mean_basin_volumes_Å3": {"Y": 17.0, "Bi": 32.8, "Te": 39.2}}, "ground_state": {"method": "r²SCAN+rVV10", "program": "our DFT code", "energy_above_hull_meV_per_atom": 11, "magnetic_order": "none"}, "notes_on_the_results": {"notes": ["The remaining notes are on the crystal's structure and ground state.", "The crystal lies 11 meV per atom above another structure of this formula, one from Alexandria in space group P4/nmm."]}, "run_times": {"this_property": ["Our DFT code, r²SCAN+rVV10 single point with Bader charges (6 atoms, 512 k-points): 17 s on 4 vCPUs (AMD EPYC)."]}}